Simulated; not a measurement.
{"formula": "KZrPS5", "space_group": "C2/m", "property": "relaxed structure and formation energy", "method": {"name": "r²SCAN+rVV10", "program": "dft"}, "notes": ["A learned potential took the relaxation's first steps, and DFT finished it. No distortion of lower symmetry was looked for, except any that an order of spins or orbitals brings, so the crystal may be unstable against one.", "The hull is built from a list of measured and predicted phases of these elements, in the same method. Most of those were relaxed by a learned potential and then loosely by DFT, which in a few left the potential's cell as it was.", "In our tests the cohesive energies of 22 transition metals missed by 0.4 eV per atom on average, and a compound carries its elements' errors in proportion.", "A label such as S1 counts that element's sites, in the structure's order.", "Our list of phases has no other structure of this formula, so none was compared.", "The gap in r²SCAN+rVV10 is typically 20 to 30% too narrow, by our tests."], "structure": {"cell": {"a": 17.872, "b": 7.443, "c": 6.305, "beta": 98.11}, "sites": [["K", "4i", 0.2261, 0, 0.2298], ["Zr", "4g", 0, 0.2282, 0], ["P", "4i", 0.363, 0, 0.7793], ["S", "4i", 0.0633, 0, 0.8139], ["S", "4i", 0.2509, 0, 0.7415], ["S", "4i", 0.4093, 0, 0.1043], ["S", "8j", 0.092, 0.2775, 0.3482]], "relaxed_in": "r²SCAN+rVV10", "before_relaxation": {"source": "a guess, made by putting other elements into another crystal's structure, and relaxing or resizing it with learned potentials", "space_group": "C2/m", "cell": {"a": 18.159, "b": 7.497, "c": 6.452, "beta": 98.37}, "sites": [["K", "4i", 0.2223, 0, 0.2253], ["Zr", "4g", 0, 0.2282, 0], ["P", "4i", 0.3642, 0, 0.7783], ["S", "4i", 0.0646, 0, 0.8241], ["S", "4i", 0.2538, 0, 0.7392], ["S", "4i", 0.4106, 0, 0.0964], ["S", "8j", 0.0902, 0.2791, 0.3437]]}}, "values": {"formation_energy_eV_per_atom": -1.188, "energy_above_hull_meV_per_atom": 0, "cohesive_energy_eV_per_atom": 4.42, "band_gap_eV": 2.07, "gap_is_direct": false, "least_direct_gap_eV": 2.18, "density_g_per_cm3": 2.57, "volume_Å3_per_atom": 25.95, "magnetic_order": "none", "dimensions_of_bonding": 3, "is_polar": false, "nearest_neighbours_Å": {"P–S": 1.98, "Zr–S": 2.43, "K–S": 3.17}, "neighbours": {"K": "8 S at 3.17 to 3.75 Å [2 more S at 4.24 Å]", "Zr": "6 S (2 at 2.43, 2 at 2.58 and 2 at 2.73 Å) [ZrS₆ octahedron, uneven bonds, angles 77 to 103°]", "P": "4 S (1 at 1.98, 2 at 2.05 and 1 at 2.10 Å)", "S1": "2 Zr at 2.43 Å (89° apart) and 1 K at 3.63 Å", "S2": "1 P at 1.98 Å and 4 K (1 at 3.17, 1 at 3.19 and 2 at 3.75 Å)", "S3": "1 P at 2.10 Å, 2 Zr at 2.73 Å and 1 K at 3.47 Å", "S4": "1 P at 2.05 Å, 1 Zr at 2.58 Å (P–S–Zr 91°) and 1 K at 3.33 Å"}, "shortest_distances_of_other_pairs_Å": {"Zr–Zr": 3.4, "K–P": 3.95}, "lowest_mixture_of_other_formulas": [{"formula": "K3Zr2P5S18", "space_group": "Cc", "share_of_atoms": 0.5, "formation_energy_eV_per_atom": -0.901, "structure_is_by_analogy": true}, {"formula": "ZrS2", "space_group": "P-3m1", "share_of_atoms": 0.214, "formation_energy_eV_per_atom": -1.796, "structure_is_from": "the Materials Project"}, {"formula": "K4P2S6", "space_group": "P2_1/c", "share_of_atoms": 0.214, "formation_energy_eV_per_atom": -1.123, "structure_is_from": "the Materials Project"}, {"formula": "ZrS3", "space_group": "P2_1/m", "share_of_atoms": 0.071, "formation_energy_eV_per_atom": -1.439, "structure_is_from": "the Materials Project"}], "energy_above_that_mixture_meV_per_atom": -10}, "notes_on_the_results": {"notes": ["Through its 6 S, Zr shares edges with 2 Zr and 2 P. Through its 4 S, P shares edges with 2 Zr. That count leaves out K.", "The formation energy is relative to bcc K, ω-Zr (lower in r²SCAN+rVV10 than its usual form), black P (measured enthalpies usually start from red P or else from white P, which lies higher) and orthorhombic S₈.", "The relaxed crystal is itself among the listed phases, one built by analogy with a form of KTiPS₅.", "No moments survive from a start with parallel spins.", "The band gap is indirect, from a point near k = (0.06, 0.41, −0.5) to the zone-boundary point k = (1, 0, 0). The least direct gap lies at the zone-boundary point k = (1, 0, 0). Here k is in the reciprocal axes of the conventional cell."], "on_the_method": {"known_error": "On compounds with a large volume per atom in our tests, it missed measured formation enthalpies by 0.06 eV per atom and volumes by 1.7% on average. Its competing phases and elements may have used any of our builds. Put on one zero, their energies agreed within 0.13 meV per atom in nine of ten, but about one magnetic run in fifty ended in another state."}}, "run_times": {"relaxation_and_ground_state": ["The learned potential PET-MAD, first guess at the structure, which DFT may not use (16 atoms): 13 s on 4 vCPUs (AMD EPYC).", "r²SCAN+rVV10 single point (16 atoms, 24 k-points, spin-polarised): 34 s on 4 vCPUs (Intel Xeon).", "r²SCAN+rVV10 single point (16 atoms, 96 k-points): 8 s on 16 vCPUs (AMD EPYC).", "r²SCAN+rVV10 relaxation (16 atoms, 24 k-points, 8 steps): 35 s on 16 vCPUs (Intel Xeon).", "r²SCAN+rVV10 single point with band energies, 3 runs (16 atoms, 24 k-points): from 5 s (bands at 15 k-points) to 12 s (bands at 79 k-points) on 16 vCPUs (AMD EPYC), summing to 25 s.", "Together these used 21 vCPU-minutes."]}}